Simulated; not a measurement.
{"formula": "BiCuW2O8", "space_group": "P-1", "property": "effective masses", "method": {"name": "r²SCAN without spin–orbit coupling or phonons, as the bare bands' conductivity masses, averaged over each edge's carriers at 300 K", "program": "The DFT code and BoltzTraP2 26.3.1"}, "notes": ["A carrier's mass is the harmonic mean over directions.", "The distance to the next band is the least at one k-point, among the states within 0.1 eV of the edge.", "Spin–orbit coupling on its heavy atoms can change the masses markedly.", "Coordinates of k are in the reciprocal axes of the conventional cell.", "The remaining notes are on the crystal's structure and ground state.", "A measured crystal that otherwise matches it is reported with a distortion to a lower symmetry, which the calculated one lacks.", "r²SCAN binds monovalent Cu in oxides too weakly against divalent Cu and the metal, by about 0.1 eV for each Cu atom in our test against measurement. So it makes Cu₂O unstable against CuO and Cu, though the real one is stable.", "r²SCAN puts Cu's and Ag's filled d levels too high, so such a compound's gap is typically 0.8 to 1.5 eV too narrow, and can close.", "With spin–orbit coupling a gap in r²SCAN is usually too narrow, so it needn't be nearer the real one than the gap without."], "caution": "Some of these results are doubtful; see the notes after them.", "structure": {"cell": {"a": 5.01, "b": 6.052, "c": 6.161, "alpha": 109.45, "beta": 92.08, "gamma": 112.49}, "sites": [["Bi", "1a", 0, 0, 0], ["Cu", "1f", 0.5, 0, 0.5], ["W", "2i", 0.2443, 0.4767, 0.6667], ["O", "2i", 0.003, 0.254, 0.7759], ["O", "2i", 0.032, 0.6899, 0.6623], ["O", "2i", 0.4608, 0.2968, 0.5227], ["O", "2i", 0.4965, 0.7255, 0.9244]], "relaxed_in": "r²SCAN", "starting_structure": "a measured one from the Crystallography Open Database"}, "values": {"electron_mass_mₑ": 1.5, "electron_masses_by_direction_mₑ": {"at 26° from a": 1.1, "at 21° from c": 1.3, "at 34° from the normal to the ac plane": 3.4}, "electron_density_of_states_mass_mₑ": 3.4, "effective_density_of_conduction_states_at_300_K_per_cm3": 1.6e+20, "conduction_bottom_at": "near k = (−0.24, 0.49, 0.18)", "distance_to_the_next_conduction_band_eV": 0.33, "hole_mass_mₑ": 4.8, "hole_masses_by_direction_mₑ": {"at 17° from b": 2.8, "at 16° from the normal to the bc plane": 4.5, "at 8° from the normal to the ab plane": 26}, "hole_density_of_states_mass_mₑ": 6.3, "effective_density_of_valence_states_at_300_K_per_cm3": 3.9e+20, "valence_top_at": "zone-boundary point k = (0.5, −0.5, 0)", "distance_to_the_next_valence_band_eV": 0.52}, "ground_state": {"method": "r²SCAN", "program": "dft", "energy_above_hull_meV_per_atom": 28, "magnetic_order": "none"}, "notes_on_the_results": {"notes": ["The remaining notes are on the crystal's structure and ground state.", "The crystal's relaxation began in space group P1 with 12 atoms in the primitive cell, and ended within 0.03 Å of the higher symmetry of space group P-1."], "on_the_method": {"known_error": "We have no test on bands as narrow as its holes', whose masses depend strongly on the functional, and whose real carriers often hop as small polarons."}}, "run_times": {"this_property": ["r²SCAN single point with band energies, 5 runs (12 atoms, 64 k-points): from 11 s (bands at 170 k-points) to 19 s (bands at 320 k-points) on 16 vCPUs (AMD EPYC), summing to 78 s.", "r²SCAN single point with band energies (12 atoms, 64 k-points, bands at 1 k-point): 10 s on 4 vCPUs (AMD EPYC).", "BoltzTraP2, band interpolation and Boltzmann transport (12 atoms, 3 bands, 693 irreducible k-points): 17 s on 4 vCPUs (AMD EPYC).", "Together these used 23 vCPU-minutes."]}}